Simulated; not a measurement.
{"formula": "Mg4Rh2Bi5", "space_group": "P2/m", "property": "electric field gradients and quadrupole couplings", "method": {"name": "r²SCAN", "program": "dft", "known_error": "In our tests on 74 crystals, 83 quadrupole couplings of various elements lay typically 10% from the measured ones, and within 25% four times in five, though small ones can be far off."}, "notes": ["The gradients are for atoms at rest. Vzz is the tensor's principal value of largest size. A coupling is the size of eQVzz/h, for the isotope's tabulated quadrupole moment Q (Stone, IAEA, INDC(NDS)-0833, 2021, and for Bi arXiv:2503.19488). A site's number counts its element's sites in the structure's order. The gradients are calculated with harder PAW data than usual, which can change the gradients at elements other than Bi by about a tenth.", "Spin–orbit coupling is left out, which can move the gradients at and beside Bi. In our tests it moved some heavy elements' by next to nothing, and Bi's in Bi₂Se₃ by over half."], "caution": "Some of these results are doubtful; see the notes after them.", "structure": {"cell": {"a": 8.006, "b": 3.326, "c": 10.069, "beta": 98.01}, "sites": [["Mg", "2m", 0.2833, 0, 0.1644], ["Mg", "2m", 0.3369, 0, 0.5548], ["Rh", "2n", 0.4044, 0.5, 0.3577], ["Bi", "1b", 0, 0.5, 0], ["Bi", "2n", 0.048, 0.5, 0.3462], ["Bi", "2n", 0.3819, 0.5, 0.8422]], "relaxed_in": "r²SCAN", "starting_structure": "a calculated one from the Alexandria database"}, "values": {"sites": {"Mg1": {"Vzz_1e21_V_per_m2": 1.89, "asymmetry": 0.05, "isotope": "25Mg", "quadrupole_coupling_size_MHz": 9.11, "highest_NQR_line_MHz": 2.73}, "Mg2": {"Vzz_1e21_V_per_m2": 1.32, "asymmetry": 0.67, "isotope": "25Mg", "quadrupole_coupling_size_MHz": 6.37, "highest_NQR_line_MHz": 1.78}, "Rh": {"Vzz_1e21_V_per_m2": -2.03, "asymmetry": 0.95}, "Bi1": {"Vzz_1e21_V_per_m2": -59.3, "asymmetry": 0.11, "Vzz_axis": "at 34° to its shortest bond (to Mg)", "isotope": "209Bi", "quadrupole_coupling_size_MHz": 606, "highest_NQR_line_MHz": 101}, "Bi2": {"Vzz_1e21_V_per_m2": -33.5, "asymmetry": 0.15, "Vzz_axis": "towards a neighbouring Rh", "isotope": "209Bi", "quadrupole_coupling_size_MHz": 342, "highest_NQR_line_MHz": 56.9}, "Bi3": {"Vzz_1e21_V_per_m2": -28.4, "asymmetry": 0.19, "Vzz_axis": "towards a neighbouring Rh", "isotope": "209Bi", "quadrupole_coupling_size_MHz": 290, "highest_NQR_line_MHz": 48.2}}}, "ground_state": {"method": "r²SCAN", "program": "dft", "energy_above_hull_meV_per_atom": 94, "magnetic_order": "none"}, "notes_on_the_results": {"notes": ["At Bi1, a coarser mesh of k-points changes the gradient by 14%.", "At Bi2, a coarser mesh of k-points changes the gradient by 8%.", "By Löwdin's projections, Bi1's p orbital along the axis of Vzz holds 1.49 electrons, and the two across it 1.11 each on average; Bi2's p orbital along the axis of Vzz holds 1.31 electrons, and the two across it 1.10 each on average; Bi3's p orbital along the axis of Vzz holds 1.26 electrons, and the two across it 1.14 each on average. These counts move charge from anions to cations, so they compare only between sites with like neighbours, and to about 0.03 electron. In our tests such counts followed large changes of a gradient, but not always those of about 10%.", "At Mg1, Mg2 and Rh, a coarser mesh of k-points may change the gradient by up to a quarter, or by 0.04 × 10²¹ V/m² where it is small.", "Where the asymmetry is near 1, Vzz's sign and axis say little."]}, "run_times": {"this_property": ["r²SCAN single point with electric field gradients, 2 runs (11 atoms, 800 eV cutoff): 27 s (320 k-points) and 60 s (720 k-points) on 16 vCPUs (AMD EPYC).", "r²SCAN single point (11 atoms, 336 k-points): 20 s on 16 vCPUs (AMD EPYC).", "Together these used 29 vCPU-minutes."]}}